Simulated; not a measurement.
{"formula": "WMo2Te2Se4", "space_group": "P3m1", "property": "band gap under pressure", "method": {"name": "r²SCAN+rVV10, from cells of slightly less and more volume with the shape and atoms relaxed, at 0 K", "program": "dft", "known_error": "In our tests of r²SCAN on nine mostly stiff crystals without moments, the gap's dE/d ln V was on average 1.0 eV from the measured one and its dE/dP 7 meV per GPa, though a soft crystal's error per GPa can be many times that."}, "notes": ["Its molecules, chains or layers are only weakly bound to one another, so the modulus, and any slope per GPa, is rough.", "The slopes leave out spin–orbit coupling, which can change them.", "The remaining notes are on the crystal's structure and ground state.", "Without spin–orbit coupling, a narrow gap in r²SCAN+rVV10 of a compound of Sb, Te, Hg or Tl can be too wide as well as too narrow."], "caution": "Some of these results are doubtful; see the notes after them.", "values": {"gap_slope_with_pressure_meV_per_GPa": 19.2, "gap_slope_with_log_volume_eV": -0.64, "least_direct_gap_slope_with_log_volume_eV": -1.89, "hydrostatic_bulk_modulus_GPa": 33.5}, "structure": {"cell": {"a": 3.375, "c": 20.889}, "sites": [["W", "1a", 0, 0, 0], ["Mo", "1a", 0, 0, 0.3604], ["Mo", "1b", "1/3", "2/3", 0.689], ["Te", "1b", "1/3", "2/3", 0.2714], ["Te", "1b", "1/3", "2/3", 0.4494], ["Se", "1a", 0, 0, 0.6107], ["Se", "1a", 0, 0, 0.7673], ["Se", "1b", "1/3", "2/3", 0.0785], ["Se", "1b", "1/3", "2/3", 0.9215]], "relaxed_in": "r²SCAN+rVV10", "starting_structure": "a calculated one from the Alexandria database"}, "ground_state": {"method": "r²SCAN+rVV10", "program": "dft", "energy_above_hull_meV_per_atom": 39, "band_gap_eV": 0.62, "band_gap_with_spin_orbit_eV": 0.57, "magnetic_order": "none"}, "notes_on_the_results": {"notes": ["With 2% less and more volume (steps of 0.02 in ln V), and the shape and atoms relaxed, the pressure changes by +0.76 and −0.58 GPa, which is a bulk modulus of 33.5 GPa. Each 1% of volume changes a by 0.13% and c by 0.73%.", "The r²SCAN+rVV10 gap changes by +14 meV when squeezed and by −12 meV when stretched, so dE/d ln V is −0.64 eV and dE/dP is 19.2 meV per GPa.", "The least direct gap changes by +38 meV when squeezed and by −38 meV when stretched, so its dE/d ln V is −1.89 eV and its dE/dP is 56.6 meV per GPa.", "Its elastic constants didn't settle whether the structure is mechanically stable, and these results are for it with its symmetry kept.", "A slope of under 1 eV in the volume is within the method's error, so even its sign is unsure."]}, "run_times": {"this_property": ["r²SCAN+rVV10 relaxation in a fixed cell, 7 runs (9 atoms, 242 k-points): from 5 s (1 step) to 32 s (5 steps) on 16 vCPUs, summing to 2.0 min.", "r²SCAN+rVV10 single point with band energies, 3 runs (9 atoms, 144 k-points, bands at 30 k-points): 31 to 40 s each on 4 vCPUs (Intel Xeon), summing to 1.8 min.", "Together these used 40 vCPU-minutes."]}}